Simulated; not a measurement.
{"formula": "ZrTiTaNb", "space_group": "F-43m", "property": "Bader charges", "method": {"name": "r²SCAN, with Bader's analysis of the density", "program": "our DFT code", "known_error": "In our tests on over 100 crystals, our DFT code's and VASP's mean charges of an element differed by 0.01 e in the median, and by about 0.3 e at most, in perchlorates, where our DFT code's match a calculation with all the electrons."}, "notes": ["A Bader charge is not an oxidation state: in a salt it's usually smaller, and in an alloy it also counts how the atoms share the space.", "Our own script averages the atoms' charges, and gives any maximum of the density on a bond between two like atoms of a non-metal or metalloid to those atoms.", "Electrons between the atoms, as in an electride, count as an atom's unless the density has a maximum there.", "The values leave out spin–orbit coupling.", "The remaining notes are on the crystal's structure and ground state.", "r²SCAN can give a metal moments that are too large, or that the real one lacks, and can choose the wrong order."], "values": {"mean_charges_e": {"Zr": 0.77, "Ti": 0.77, "Ta": -0.94, "Nb": -0.6}, "mean_basin_volumes_Å3": {"Zr": 16.9, "Ti": 13.2, "Ta": 24.7, "Nb": 21.7}}, "structure": {"cell": {"a": 6.737}, "sites": [["Zr", "4a", 0, 0, 0], ["Ti", "4c", 0.25, 0.25, 0.25], ["Ta", "4b", 0.5, 0.5, 0.5], ["Nb", "4d", 0.75, 0.75, 0.75]], "relaxed_in": "r²SCAN", "starting_structure": "a calculated one from the Alexandria database"}, "ground_state": {"method": "r²SCAN", "program": "our DFT code", "energy_above_hull_meV_per_atom": 90, "magnetic_order": "ferromagnetic"}, "run_times": {"this_property": ["Our DFT code, r²SCAN single point with Bader charges (4 atoms, 3,456 k-points, spin-polarised): 97 s on 4 vCPUs (Intel Xeon)."]}}